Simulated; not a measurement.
{"formula": "LiBaInF6", "space_group": "P-31c", "property": "Bader charges", "method": {"name": "r²SCAN, with Bader's analysis of the density", "program": "our DFT code", "known_error": "In our tests on over 100 crystals, our DFT code's and VASP's mean charges of an element differed by 0.01 e in the median, and by about 0.3 e at most, in perchlorates, where our DFT code's match a calculation with all the electrons."}, "notes": ["A Bader charge is not an oxidation state: in a salt it's usually smaller, and in an alloy it also counts how the atoms share the space.", "Our own script averages the atoms' charges, and gives any maximum of the density on a bond between two like atoms of a non-metal or metalloid to those atoms.", "The remaining notes are on the crystal's structure and ground state.", "The gap of a halide in r²SCAN is typically 25 to 35% too narrow, by our tests."], "structure": {"cell": {"a": 5.411, "c": 11.264}, "sites": [["Li", "2c", "1/3", "2/3", 0.25], ["Ba", "2b", 0, 0, 0], ["In", "2d", "2/3", "1/3", 0.25], ["F", "12i", 0.0042, 0.3767, 0.1467]], "relaxed_in": "r²SCAN", "starting_structure": "a calculated one from the Alexandria database"}, "values": {"mean_charges_e": {"Li": 0.92, "Ba": 1.77, "In": 2.18, "F": -0.81}, "mean_basin_volumes_Å3": {"Li": 3.0, "Ba": 26.2, "In": 11.2, "F": 16.7}}, "ground_state": {"method": "r²SCAN", "program": "our DFT code", "energy_above_hull_meV_per_atom": 42, "magnetic_order": "none"}, "run_times": {"this_property": ["Our DFT code, r²SCAN single point with Bader charges (18 atoms, 196 k-points): 26 s on 4 vCPUs (Intel Xeon)."]}}